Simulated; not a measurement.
{"formula": "GaAsO4", "space_group": "P3_121", "property": "the elastic constants, and the bulk, shear and Young's moduli", "method": {"name": "small strains, starting from the crystal as relaxed in PBE", "program": "our DFT code", "run_in": "PBE", "as_run": ["Our DFT code strained the relaxed crystal, in PBE."], "in_general": "The cell is strained slightly along each independent direction, its atoms are relaxed, and the elastic constants are read from the stresses, in the ground state's own method and magnetic order. The moduli are Hill's means for a dense polycrystal at 0 K. They say how a perfect crystal gives at first, and nothing of when it yields or breaks. Our DFT code, VASP or ABINIT gives the forces and stresses, and our own scripts fit the constants to them. Outside our DFT code they also relax the atoms, and they correct VASP's stress for its cutoff."}, "notes": ["Our DFT code strained the relaxed crystal, in PBE."], "values": {"bulk_modulus_in_GPa": 34, "shear_modulus_in_GPa": 22, "Young's_modulus_in_GPa": 55}, "structure": {"cell": {"a": 5.115, "c": 11.631}, "sites": [["Ga", "3a", 0.4558, 0, "1/3"], ["As", "3b", 0.4553, 0, "5/6"], ["O", "6c", 0.0866, 0.6893, 0.2827], ["O", "6c", 0.1105, 0.7095, 0.7938]], "relaxed_in": "PBE", "starting_structure": "a measured one from the Crystallography Open Database"}, "notes_on_the_results": {"notes": ["Elastic constants in GPa (atoms relaxed under strains of about 1%, x along a and y in the plane of a and b): C₁₁ = 52.5, C₁₂ = 19.3, C₁₃ = 22.6, C₃₃ = 84.1, C₄₄ = 28.1, C₁₄ = 0.5.", "A polycrystal, by Hill's mean: bulk modulus 34.4 GPa, shear modulus 22.1 GPa, Young's modulus 54.6 GPa, Poisson's ratio 0.24."]}, "run_times": {"this_calculation": ["Our DFT code, PBE relaxation in a fixed cell for the elastic constants, 4 runs (18 atoms, 72 k-points): from 11 s to 14 s (both of those: 5 steps) on 16 vCPUs (AMD EPYC), summing to 51 s.", "Our DFT code, PBE relaxation in a fixed cell for the elastic constants (18 atoms, 72 k-points, 1 step): 15 s on 4 vCPUs (Intel Xeon).", "Together these used 15 vCPU-minutes."]}}